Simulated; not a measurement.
{"property": "binding energies and charge levels of a defect pair", "host": "monoclinic ZrO₂", "formula": "ZrO2", "space_group": "P2_1/c", "defect": "Si on a site of Zr next to Ti on a site of Zr", "symbol": "Si_Zr–Ti_Zr", "method": "The defects' values and the gaps are calculated by DFT, and not measured. The main ones are the hybrid HSE06's, with PBE0's and r²SCAN's beside them where those were obtained. The program is the DFT code, a plane-wave PAW code, at 420 eV, with one mean-value k-point in each supercell. In every functional the cell is held at r²SCAN's lattice, and the host's sites and the distances between them are r²SCAN's. At each charge r²SCAN relaxed many starts in the small cell (sites, bonds made or broken, spins and random moves), and the best of those in the main cell. HSE06 then relaxed the best few at the charges that might be stable, with further starts where a carrier might settle on one atom. PBE0, whose gap is wider, relaxed HSE06's lowest states again. Charged cells have Kumagai and Oba's correction (Phys. Rev. B 89, 195205), by our own code, with the static permittivity. Band edges are the perfect crystal's in the same functional, a hybrid's from a coarse mesh plus r²SCAN's change to a fine one, and they aren't shifted to the measured gap. As a check of the size, r²SCAN's lowest structures were relaxed again in the large cell. There is no spin–orbit coupling, dispersion term or vibrational energy. Each run's spin is collinear and fixed. Open shells with no net spin were tried only on dangling bonds in a covalent crystal, or where some moments had turned over by themselves. Holes on separate anions were mostly tried only with parallel spins, so their net spin is undecided.", "known_error": "Against 60 measured levels of pairs, most of them in Si and none a deep one in an oxide, this method's HSE06 missed by 0.09 eV on average and by at most 0.42, so close levels or spins may be in the wrong order, and 14 of the 60 came out metastable or at or beyond a band's edge. Against 18 measured binding energies HSE06 missed by 0.21 eV on average and by at most 0.74, nearly always binding too strongly. Other functionals' values weren't checked against measurements. Levels in wide-gap oxides and nitrides are probably less sure, since they move with the share of exact exchange. The large cell moved about 95% of r²SCAN's levels and bindings by 0.09 eV or less, though it tends to move a layered host's further. Searching 61 defects again, with three times the random moves, found a lower state in HSE06 for 5 of them, by 0.2 to 0.5 eV, and at 7 of 183 stable charges.", "definitions": "The two parts are nearest neighbours of their kinds of site, and an interstitial lies beside its partner or on an atom beside it. A binding energy is the separate parts' energy less the pair's, so it's positive where they attract. At a fixed charge the parts share it in the cheapest way that their counted states allow, which may leave a hole (h⁺) or an electron (e⁻) to the crystal. At a given Fermi level each has its own stable charge, and electrons come and go at that level. A neutral defect is the lowest of its neutral state and its charged ones with their carriers given to the crystal, at the band's edge or self-trapped. Each charge has the lowest sites, shape and spin that were found for it, so a level may join states on unlike sites. Levels are thermodynamic. Stable charges, structures and unlabelled values are HSE06's. A level at or just beyond an edge is of a localised state, and may lie inside the real gap, above all where HSE06's is too narrow. Another functional's values are for the same charges, from its own valence band, and may lie outside its own gap. They're left out where no such state was obtained in it, or its lowest isn't counted. A state isn't counted if a carrier has over 30% of its weight spread on the far half of the atoms, so shallow, hydrogen-like levels are missing, and such a donor or acceptor shows as charged across the gap. Nor is one in which the host breaks down at an extreme charge, by joining its anions with more holes than the parts bring or by further atoms leaving their sites, though most that have a milder charge's shape do count, as do most pairs with v_O at +2. Such states weren't searched in full. A state's energy is its cell's less the perfect cell's, with its electrons exchanged at the valence band's top and no reservoir for its atoms. Its nearest atoms are in Å from its middle. An atom's moment is the spin in its share of the cell, which can be a neighbour's dangling bond's. A small v is a vacancy.", "notes_with_values_in_HSE06_unless_they_name_another_method": ["Some of these results are doubtful; see the notes after them."], "band_gap_eV": {"HSE06": 5.21, "PBE0": 5.97, "r2SCAN": 4.16}, "binding_energies": {"at_fixed_charge": [{"reaction": "Si_Zr(+1) + Ti_Zr(+2) → Si_Zr–Ti_Zr(+3)", "doubt": "Undecided, since in HSE06 it would move by +0.6 eV with the rearranged states that aren't counted.", "binding_eV": {"HSE06": 0.39, "PBE0": 0.39}}, {"reaction": "Si_Zr(+1) + Ti_Zr(+1) → Si_Zr–Ti_Zr(+2)", "doubt": "Undecided, since in HSE06 it would move by +1.0 eV with the rearranged states that aren't counted.", "binding_eV": {"HSE06": 0.31, "PBE0": 0.31}}, {"reaction": "Si_Zr(+1) + Ti_Zr(0) → Si_Zr–Ti_Zr(+1)", "binding_eV": {"HSE06": 0.35, "PBE0": 0.35, "r2SCAN": 0.38, "r2SCAN_in_the_large_cell": 0.38}}, {"reaction": "Si_Zr(0) + Ti_Zr(0) → Si_Zr–Ti_Zr(0)", "binding_eV": {"HSE06": 0.3, "PBE0": 0.3, "r2SCAN": 0.27, "r2SCAN_in_the_large_cell": 0.27}}, {"reaction": "Si_Zr(0) + Ti_Zr(-1) → Si_Zr–Ti_Zr(-1)", "binding_eV": {"HSE06": 0.38, "PBE0": 0.38, "r2SCAN": 0.35, "r2SCAN_in_the_large_cell": 0.32}}, {"reaction": "Si_Zr(-1) + Ti_Zr(-1) → Si_Zr–Ti_Zr(-2)", "binding_eV": {"HSE06": 0.17, "PBE0": 0.17, "r2SCAN": 0.17, "r2SCAN_in_the_large_cell": 0.15}}, {"reaction": "Si_Zr(-2) + Ti_Zr(-1) → Si_Zr–Ti_Zr(-3)", "binding_eV": {"HSE06": -0.06, "PBE0": -0.06, "r2SCAN": 0.11, "r2SCAN_in_the_large_cell": 0.08}}], "by_fermi_level_in_HSE06": [{"fermi_level": "the host's own trapped hole's", "reaction": "Si_Zr(+1) + Ti_Zr(+2) → Si_Zr–Ti_Zr(+3)", "doubt": "Undecided, since in HSE06 it would move by +0.6 eV with the rearranged states that aren't counted.", "binding_eV": {"HSE06": 0.39}}, {"fermi_level": "mid-gap", "reaction": "Si_Zr(0) + Ti_Zr(0) → Si_Zr–Ti_Zr(0)", "binding_eV": {"HSE06": 0.3}}, {"fermi_level": "the conduction band's bottom", "reaction": "Si_Zr(-2) + Ti_Zr(-2) → Si_Zr–Ti_Zr(-3) + e⁻", "binding_eV": {"HSE06": -0.16}}], "between_neutral_defects_in_HSE06": {"binding_eV": {"HSE06": 0.3}, "with_their_carriers_in_the_crystal": []}}, "stable_charges_in_HSE06": [3, 2, 1, 0, -1, -2, -3], "charge_transition_levels": [{"transition": "(+3/+2)", "above_valence_band_eV": {"HSE06": 0.3, "PBE0": 0.69}, "below_conduction_band_in_HSE06_eV": 4.9}, {"transition": "(+2/+1)", "above_valence_band_eV": {"HSE06": 0.35, "PBE0": 0.74}, "below_conduction_band_in_HSE06_eV": 4.85}, {"transition": "(+1/0)", "above_valence_band_eV": {"HSE06": 0.81, "PBE0": 1.2, "r2SCAN": 0.25, "r2SCAN_in_the_large_cell": 0.26}, "below_conduction_band_in_HSE06_eV": 4.4}, {"transition": "(0/-1)", "above_valence_band_eV": {"HSE06": 3.63, "PBE0": 4.0, "r2SCAN": 3.27, "r2SCAN_in_the_large_cell": 3.29}, "below_conduction_band_in_HSE06_eV": 1.58}, {"transition": "(-1/-2)", "above_valence_band_eV": {"HSE06": 4.95, "PBE0": 5.33, "r2SCAN": 4.13, "r2SCAN_in_the_large_cell": 4.15}, "below_conduction_band_in_HSE06_eV": 0.26}, {"transition": "(-2/-3)", "above_valence_band_eV": {"HSE06": 5.06, "PBE0": 5.46, "r2SCAN": 4.25, "r2SCAN_in_the_large_cell": 4.27}, "below_conduction_band_in_HSE06_eV": 0.15}], "parts_alone": {"Si_Zr": {"stable_charges_in_HSE06": [1, 0, -1, -2], "charge_transition_levels": [{"transition": "(+1/0)", "above_valence_band_eV": {"HSE06": 0.76, "PBE0": 1.15, "r2SCAN": 0.15, "r2SCAN_in_the_large_cell": 0.14}, "below_conduction_band_in_HSE06_eV": 4.45}, {"transition": "(0/-1)", "above_valence_band_eV": {"HSE06": 4.74, "PBE0": 5.12, "r2SCAN": 3.94, "r2SCAN_in_the_large_cell": 3.98}, "below_conduction_band_in_HSE06_eV": 0.47}, {"transition": "(-1/-2)", "above_valence_band_eV": {"HSE06": 4.83, "PBE0": 5.23, "r2SCAN": 4.2, "r2SCAN_in_the_large_cell": 4.2}, "below_conduction_band_in_HSE06_eV": 0.38}]}, "Ti_Zr": {"stable_charges_in_HSE06": [2, 1, 0, -1, -2], "charge_transition_levels": [{"transition": "(+2/+1)", "above_valence_band_eV": {"HSE06": 0.23, "PBE0": 0.61}, "below_conduction_band_in_HSE06_eV": 4.98}, {"transition": "(+1/0)", "above_valence_band_eV": {"HSE06": 0.39, "PBE0": 0.78, "r2SCAN": -0.24}, "below_conduction_band_in_HSE06_eV": 4.82}, {"transition": "(0/-1)", "above_valence_band_eV": {"HSE06": 3.71, "PBE0": 4.09, "r2SCAN": 3.35, "r2SCAN_in_the_large_cell": 3.35}, "below_conduction_band_in_HSE06_eV": 1.5}, {"transition": "(-1/-2)", "above_valence_band_eV": {"HSE06": 5.11, "PBE0": 5.51, "r2SCAN": 4.25, "r2SCAN_in_the_large_cell": 4.25}, "below_conduction_band_in_HSE06_eV": 0.1}]}}, "states": [{"method": "HSE06", "charge": 3, "stable_for_fermi_levels_eV": [0.0, 0.3], "net_spin_μB": 3, "structure": "One Si lies 0.67 Å from a 7-fold site of Zr, with 4 O at 1.63 to 1.69 Å. One Ti lies 0.35 Å from a 7-fold site of Zr, with 6 O at 1.84 to 2.12 Å. Those two atoms are 4.11 Å apart. Its largest moments, in μB, are 0.91 on O, 0.76 on O, 0.67 on O, 0.32 on O and 0.23 on O.", "energy_eV": {"HSE06": 5241.299}, "of_which_Kumagai_Oba_correction_eV": -0.013, "nearest_atoms": ["Si -0.10 1.53 1.37", "Ti 0.10 -1.53 -1.37", "O -1.68 1.83 1.11", "O 0.80 0.15 1.16", "O 0.39 2.27 2.78", "O 0.74 2.49 0.27", "O -1.46 -2.50 -1.53", "O 0.87 -2.46 0.14", "O -0.90 0.07 -0.80", "O 1.22 -2.81 -2.41", "O -0.65 -0.62 -2.98", "O 1.65 -0.22 -1.98", "O -1.50 -0.56 2.29", "O 0.96 -0.30 3.35"], "next_state_found": {"method": "HSE06", "higher_by_eV": {"HSE06": 0.02}, "net_spin_μB": 1, "structure": "One Si lies 0.66 Å from a 7-fold site of Zr, with 4 O at 1.63 to 1.68 Å. One Ti lies 0.34 Å from a 7-fold site of Zr, with 6 O at 1.84 to 2.12 Å. Those two atoms are 4.05 Å apart. Its largest moments, in μB, are 0.91 on O, 0.76 on O, -0.73 on O, -0.24 on O and 0.10 on O. With opposed moments it may be a broken-symmetry stand-in, in which case the true spin state and the gaps to other spins may differ."}}, {"method": "HSE06", "charge": 2, "stable_for_fermi_levels_eV": [0.3, 0.35], "net_spin_μB": 2, "structure": "One Si lies 0.62 Å from a 7-fold site of Zr, with 4 O at 1.63 to 1.67 Å. One Ti lies on a 7-fold site of Zr, with 6 O at 1.80 to 2.29 Å. Those two atoms are 4.20 Å apart. Its largest moments, in μB, are 0.84 on O, 0.56 on O and 0.42 on O.", "energy_eV": {"HSE06": 5241.604}, "of_which_Kumagai_Oba_correction_eV": -0.121, "nearest_atoms": ["Si 0.00 -1.63 -1.32", "Ti 0.00 1.63 1.32", "O -1.16 -0.51 -1.57", "O -0.57 -2.95 -0.56", "O 1.19 -0.93 -0.40", "O 0.06 -2.17 -2.90", "O -1.02 2.94 2.02", "O -1.46 0.43 1.01", "O -0.60 2.14 -0.52", "O 1.62 2.44 0.36", "O 0.86 0.13 2.47", "O 1.28 2.61 2.96", "O 1.89 -2.76 0.43", "O 2.41 -2.75 -2.43", "O 1.88 0.17 -2.70", "Zr -1.90 -1.09 -3.58"], "next_state_found": {"method": "HSE06", "higher_by_eV": {"HSE06": 0.19}, "net_spin_μB": 2, "structure": "One Si lies 0.60 Å from a 7-fold site of Zr, with 4 O at 1.64 to 1.67 Å. One Ti lies on a 7-fold site of Zr, with 6 O at 1.81 to 2.09 Å. Those two atoms are 4.33 Å apart. Its largest moments, in μB, are 0.86 on O, 0.55 on O and 0.42 on O."}}, {"method": "HSE06", "charge": 1, "stable_for_fermi_levels_eV": [0.35, 0.81], "net_spin_μB": 1, "structure": "One Si lies 0.59 Å from a 7-fold site of Zr, with 4 O at 1.64 to 1.68 Å. One Ti lies on a 7-fold site of Zr, with 6 O at 1.80 to 2.29 Å. Those two atoms are 4.23 Å apart. Its largest moments, in μB, are 0.56 on O and 0.41 on O.", "energy_eV": {"HSE06": 5241.959}, "of_which_Kumagai_Oba_correction_eV": -0.128, "nearest_atoms": ["Si 0.01 -1.63 -1.35", "Ti -0.01 1.63 1.35", "O -1.17 -0.51 -1.54", "O -0.55 -2.96 -0.57", "O 1.17 -0.91 -0.37", "O -0.06 -2.14 -2.94", "O -1.02 2.95 2.04", "O -1.49 0.45 1.05", "O -0.62 2.15 -0.50", "O 1.61 2.44 0.38", "O 0.84 0.13 2.49", "O 1.27 2.61 2.98", "O 2.34 -2.81 -2.43", "O 1.89 -2.75 0.47", "O 1.85 0.16 -2.65", "Zr -1.91 -1.09 -3.55"], "next_state_found": {"method": "HSE06", "higher_by_eV": {"HSE06": 0.06}, "net_spin_μB": 1, "structure": "One Si lies 0.40 Å from a 7-fold site of Zr, with 5 O at 1.69 to 1.86 Å. One Ti lies on a 7-fold site of Zr, with 6 O at 1.80 to 2.31 Å. Those two atoms are 4.45 Å apart. Its largest moments, in μB, are 0.53 on O and 0.43 on O."}}, {"method": "HSE06", "charge": 0, "stable_for_fermi_levels_eV": [0.81, 3.63], "net_spin_μB": 0, "structure": "One Si lies 0.85 Å from a 7-fold site of Zr, with 4 O at 1.63 to 1.70 Å and 1 Ti at 2.86 Å. One Ti lies on a 7-fold site of Zr, with 7 O at 1.84 to 2.47 Å and 1 Si at 2.86 Å. Those two atoms are 2.86 Å apart.", "energy_eV": {"HSE06": 5242.765}, "of_which_Kumagai_Oba_correction_eV": 0, "nearest_atoms": ["Si 0.97 -0.47 0.94", "Ti -0.97 0.47 -0.94", "O 0.38 -1.51 2.05", "O 0.03 0.88 1.02", "O 0.45 -0.87 -0.58", "O 2.55 -1.00 0.60", "O 0.22 1.75 -1.52", "O -2.30 1.43 0.11", "O -1.62 -0.99 -2.16", "O -2.07 1.46 -2.45", "O -2.09 -1.23 0.46", "O 2.77 1.66 0.09", "Zr 1.93 -2.27 -1.27"], "next_state_found": {"method": "HSE06", "higher_by_eV": {"HSE06": 0.05}, "net_spin_μB": 0, "structure": "One Si lies 0.53 Å from a 7-fold site of Zr, with 4 O at 1.65 to 1.71 Å. One Ti lies on a 7-fold site of Zr, with 6 O at 1.81 to 2.32 Å. Those two atoms are 4.08 Å apart."}}, {"method": "HSE06", "charge": -1, "stable_for_fermi_levels_eV": [3.63, 4.95], "net_spin_μB": 1, "structure": "One Si lies 0.83 Å from a 7-fold site of Zr, with 4 O at 1.64 to 1.71 Å and 1 Ti at 2.84 Å. One Ti lies on a 7-fold site of Zr, with 7 O at 2.01 to 2.38 Å and 1 Si at 2.84 Å. Those two atoms are 2.84 Å apart. Its largest moments, in μB, are 0.90 on Ti.", "energy_eV": {"HSE06": 5246.39}, "of_which_Kumagai_Oba_correction_eV": 0.264, "nearest_atoms": ["Si 0.99 -0.45 0.92", "Ti -0.99 0.45 -0.92", "O 0.39 -1.48 2.04", "O 0.07 0.91 1.01", "O 0.47 -0.92 -0.58", "O 2.58 -0.95 0.58", "O 0.23 1.90 -1.58", "O -2.37 1.52 0.15", "O -1.63 -1.06 -2.27", "O -2.12 1.50 -2.50", "O -2.10 -1.18 0.41", "O 2.78 1.71 0.05", "Zr 1.93 -2.24 -1.30"], "next_state_found": {"method": "HSE06", "higher_by_eV": {"HSE06": 0.2}, "net_spin_μB": 1, "structure": "One Si lies 0.63 Å from a 7-fold site of Zr, with 4 O at 1.64 to 1.71 Å. One Ti lies on a 7-fold site of Zr, with 7 O at 1.98 to 2.48 Å. Those two atoms are 3.49 Å apart. Its largest moments, in μB, are 0.90 on Ti."}}, {"method": "HSE06", "charge": -2, "stable_for_fermi_levels_eV": [4.95, 5.06], "net_spin_μB": 0, "structure": "One Si lies 0.72 Å from a 7-fold site of Zr, with 3 O at 1.66 to 1.67 Å and 1 Ti at 2.84 Å. One Ti lies on a 7-fold site of Zr, with 7 O at 2.02 to 2.32 Å and 1 Si at 2.84 Å. Those two atoms are 2.84 Å apart. Its largest moments, in μB, are 0.89 on Ti and -0.60 on Si. With opposed moments it may be a broken-symmetry stand-in, in which case the true spin state and the gaps to other spins may differ.", "energy_eV": {"HSE06": 5251.338}, "of_which_Kumagai_Oba_correction_eV": 0.669, "nearest_atoms": ["Si 0.95 -0.34 1.00", "Ti -0.95 0.34 -1.00", "O -0.23 0.82 0.93", "O 0.39 -1.59 1.94", "O 0.76 -0.89 -0.57", "O 0.28 1.77 -1.68", "O -2.45 1.42 0.02", "O -1.55 -1.17 -2.37", "O -2.04 1.37 -2.62", "O -2.02 -1.30 0.27", "O 3.30 -1.38 0.11", "O 2.83 1.53 -0.05", "O 2.36 1.46 2.79", "O 2.85 -1.33 3.04"], "next_state_found": {"method": "HSE06", "higher_by_eV": {"HSE06": 0.01}, "net_spin_μB": 2, "structure": "One Si lies 0.73 Å from a 7-fold site of Zr, with 3 O at 1.66 to 1.67 Å and 1 Ti at 2.84 Å. One Ti lies on a 7-fold site of Zr, with 7 O at 2.02 to 2.32 Å and 1 Si at 2.84 Å. Those two atoms are 2.84 Å apart. Its largest moments, in μB, are 0.90 on Ti and 0.60 on Si."}}, {"method": "HSE06", "charge": -3, "stable_for_fermi_levels_eV": [5.06, 5.21], "net_spin_μB": 1, "structure": "One Si lies 0.58 Å from a 7-fold site of Zr, with 3 O at 1.76 to 1.78 Å. One Ti lies on a 7-fold site of Zr, with 7 O at 2.01 to 2.31 Å. Those two atoms are 2.90 Å apart. Its largest moments, in μB, are 0.90 on Ti.", "energy_eV": {"HSE06": 5256.396}, "of_which_Kumagai_Oba_correction_eV": 1.242, "nearest_atoms": ["Si 1.00 -0.29 1.01", "Ti -1.00 0.29 -1.01", "O -0.42 0.75 0.86", "O 0.28 -1.65 1.89", "O 0.69 -0.91 -0.63", "O 0.24 1.75 -1.74", "O -1.63 -1.19 -2.43", "O -2.60 1.42 -0.04", "O -2.11 1.35 -2.67", "O -2.12 -1.33 0.20", "O 3.32 -1.43 0.00", "O 2.83 1.57 -0.14", "O 2.35 1.51 2.80", "O 2.80 -1.37 3.02"], "next_state_found": {"method": "HSE06", "higher_by_eV": {"HSE06": 0.03}, "net_spin_μB": 1, "structure": "One Si lies 0.73 Å from a 7-fold site of Zr, with 3 O at 1.65 to 1.67 Å and 1 Ti at 2.87 Å. One Ti lies on a 7-fold site of Zr, with 7 O at 2.15 to 2.32 Å and 1 Si at 2.87 Å. Those two atoms are 2.87 Å apart. Its largest moments, in μB, are 1.58 on Ti and -0.60 on Si. With opposed moments it may be a broken-symmetry stand-in, in which case the true spin state and the gaps to other spins may differ."}}, {"method": "HSE06", "charge": -4, "stable_for_fermi_levels_eV": null, "net_spin_μB": 2, "structure": "One Si lies 0.59 Å from a 7-fold site of Zr, with 3 O at 1.75 to 1.78 Å. One Ti lies on a 7-fold site of Zr, with 7 O at 2.13 to 2.30 Å. Those two atoms are 2.95 Å apart. Its largest moments, in μB, are 1.57 on Ti.", "energy_eV": {"HSE06": 5261.726}, "of_which_Kumagai_Oba_correction_eV": 1.964}], "search": {"charges_tried": [-6, -5, -4, -3, -2, -1, 0, 1, 2, 3], "r2SCAN_relaxations_in_the_small_cell": 654, "r2SCAN_relaxations_in_the_main_cell": 85, "HSE06_relaxations": 50}, "host_crystal": {"lattice": "relaxed in r²SCAN", "primitive_cell_Å": ["5.1540 0.0000 -0.0098", "0.0000 5.2256 0.0000", "-0.8618 0.0000 5.2606"], "atoms_Å": ["Zr 0.9036 0.2201 1.5249", "Zr 3.3885 5.0055 3.7259", "Zr 3.8195 2.8328 1.0956", "Zr 0.4727 2.3927 4.1552", "O -0.1904 3.8812 2.7459", "O 4.4826 1.3444 2.5049", "O 4.0516 1.2684 5.1352", "O 0.2405 3.9572 0.1156", "O 1.6574 0.8734 3.4432", "O 2.6348 4.3522 1.8076", "O 2.2039 3.4861 4.4379", "O 2.0883 1.7394 0.8129"], "static_permittivity_in_r2SCAN_xx_yy_zz": [22.5, 21.0, 16.8], "supercells": {"small": {"atoms": 72, "nearest_image_Å": 9.6}, "main": {"atoms": 144, "nearest_image_Å": 12.5, "matrix": [[-1, -2, -1], [1, -2, 1], [-2, 1, 1]], "k_point": [0.23, -0.23, 0.208]}, "large": {"atoms": 288, "nearest_image_Å": 16}}}, "notes_on_the_results": {"notes_with_values_in_HSE06_unless_they_name_another_method": ["Si_Zr–Ti_Zr(+3) has another spin within 0.1 eV, so its spin is undecided.", "Si_Zr–Ti_Zr(-2) has another spin within 0.1 eV, so its spin is undecided.", "Si_Zr–Ti_Zr(-2) has more electrons than such parts usually hold, near the conduction band, so some may be the host's own.", "Si_Zr–Ti_Zr(-3) has another spin within 0.1 eV, so its spin is undecided.", "Si_Zr–Ti_Zr(-3) has more electrons than such parts usually hold, near the conduction band, so some may be the host's own.", "Si_Zr–Ti_Zr(+2) has a state in which atoms of the host have joined or left their sites to take the further holes, which isn't counted. It would lie under the less positive charges for a Fermi level below 1.36 eV. The state that is given lies 1.56 eV above it.", "Si_Zr–Ti_Zr(+3) has a state in which atoms of the host have joined or left their sites to take the further holes, which isn't counted. It would lie under the less positive charges for a Fermi level below 1.03 eV. The state that is given lies 1.63 eV above it.", "Si_Zr(-2) has more electrons than such parts usually hold, near the conduction band, so some may be the host's own.", "Ti_Zr(+2) has a state in which atoms of the host have joined or left their sites to take the further holes, which isn't counted. It would lie under the less positive charges for a Fermi level below 0.83 eV. The state that is given lies 1.04 eV above it.", "Ti_Zr(+3) has a state in which atoms of the host have joined or left their sites to take the further holes, which isn't counted. It would lie under the less positive charges for a Fermi level below 0.62 eV.", "In HSE06 the host traps a hole by itself, 0.17 eV from the band's edge, so a further one that a defect holds no more than 0.05 eV deeper isn't counted."]}, "run_times": ["search of many r²SCAN relaxations, four at a time, in the small cell, 12 runs (72 atoms): 968 to 4,751 s each on 16 vCPUs (AMD EPYC, Intel Xeon).", "r²SCAN relaxation, in the main cell, 87 runs: 39 to 349 s each on 8 vCPUs (AMD EPYC, Intel Xeon).", "HSE06 band edges, in the primitive cell (12 atoms): 15 s on 32 vCPUs (AMD EPYC).", "r²SCAN band edges, in the primitive cell, 2 runs (12 atoms): 4 to 33 s each on 32 vCPUs (AMD EPYC).", "HSE06 relaxation, in the main cell, 51 runs: 7 to 40 s each on one H100.", "r²SCAN relaxation, in the large cell, 9 runs: 4 to 20 s each on one H100.", "PBE0 relaxation, in the main cell, 9 runs: 6 to 13 s each on one H100.", "PBE0 band edges, in the primitive cell (12 atoms): 13 s on 32 vCPUs (AMD EPYC)."]}